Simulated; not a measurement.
{"material": "amorphous Sc₀.₇Ca₀.₃O₁.₁₆N₀.₁₃ on GaN", "family": "amorphous insulators on GaN and silicon carbide", "design": {"channel": "GaN", "host": "Sc", "guest": "Ca", "share": 0.3, "nitrogen": 0.1}, "what": "one periodic stack of amorphous Sc₀.₇Ca₀.₃O₁.₁₆N₀.₁₃ and GaN(0001), with two interfaces", "formula": "Ca15Ga120Sc35H18N127O66", "method": "Quenched from the melt with the learned potential PET-MAD, and partly relaxed in r²SCAN with the channel's inner planes held. The barriers use this stack's line-up, HSE06 edges for the channel, and dielectric-dependent PBE0 edges for the vibrating glass. The channel is two mirrored halves, whose backs are capped with hydrogen and face each other across a gap.", "check_against_measurements": {"summary": "Barriers for holes were compared with 18 photoemission values from three groups, mostly of simple oxides on GaN. A change of insulator within one group's values was 0.63 eV off, against 1.03 eV for predicting no change, but among the metal oxides alone it was hardly better than predicting no change. Barriers for electrons failed the same check (1.6 eV off, no better than no change), and oxynitrides, the interface's own dipole and the other properties are unchecked.", "properties": {"barrier for holes": {"bar": "missed, with an error in a change of 0.63 eV, where 0.5 was allowed and predicting no change gives 1.03", "least_change_taken_as_resolved": "0.65 eV"}}, "failed": {"barrier for electrons": "an error in a change of 1.63 eV, against a bar of 0.50 and 1.60 for predicting no change"}}, "known_limit": "Against 12 measured cases on GaN and SiC, ten of this method's conduction edges were within about 0.8 eV, as often high as low. MgO's was about 3 eV too low, and that of an oxide of Al and Ti 1.5 eV too high. So a change in the barrier for electrons between insulators was no better than predicting none.", "caveats": ["By our own rule, a cell is partly crystallised if its cations' strongest Bragg peak is over half a perfect crystal's. Glassy ones have 0.15 to 0.4 of it, and some lie between.", "The hybrid's gaps of these glasses can miss those of real films by about 2 eV either way. Silica's is 9.9 eV against a measured 8.9 (Afanas'ev and Stesmans, 2000), and MgO's barriers on GaN are 2.3 eV for holes and 0.1 for electrons, against a measured 1.2 and 2.8 (Supardan and colleagues, 2019)."], "quench_ps": 13.8, "partly_crystallised": false, "strongest_bragg_peak_of_the_cations": 0.265, "barriers_ev": {"electrons": 1.559, "holes": -0.11}, "r2scan_gap_at_one_k_point_ev": 1.928, "largest_force_left_ev_angstrom": 0.067, "structure_from_learned_potential": {"lattice_angstrom": [[9.567, 5.524, 0.0], [-9.567, 5.524, 0.0], [0.0, 0.0, 47.584]], "sites_fractional": [["Ga", 0.0128, 0.5017, 0.5895], ["Ga", 0.1584, 0.8284, 0.5911], ["Ga", 0.0029, 0.008, 0.5878], ["Ga", 0.1797, 0.3409, 0.5933], ["Ga", 0.3409, 0.6781, 0.5895], ["Ga", 0.3337, 0.1642, 0.5908], ["Ga", 0.4975, 0.5008, 0.5796], ["Ga", 0.6712, 0.8424, 0.5901], ["Ga", 0.5017, 0.0055, 0.5923], ["Ga", 0.6723, 0.3384, 0.5876], ["Ga", 0.8277, 0.6678, 0.591], ["Ga", 0.8374, 0.1774, 0.5907], ["N", 0.1722, 0.6715, 0.5759], ["N", 0.3309, 0.9968, 0.5774], ["N", 0.1737, 0.173, 0.5764], ["N", 0.3344, 0.5084, 0.5749], ["N", 0.5059, 0.8429, 0.5765], ["N", 0.4999, 0.3332, 0.5756], ["N", 0.6654, 0.6714, 0.5757], ["N", 0.8352, 0.0075, 0.576], ["N", 0.6669, 0.1689, 0.5762], ["N", 0.8424, 0.507, 0.577], ["N", 0.9945, 0.8345, 0.5766], ["N", 0.0098, 0.3345, 0.5765], ["Ga", 0.1672, 0.6676, 0.5351], ["Ga", 0.3331, 0.9987, 0.536], ["Ga", 0.168, 0.1684, 0.5355], ["Ga", 0.3297, 0.5005, 0.5339], ["Ga", 0.5008, 0.8351, 0.5355], ["Ga", 0.4994, 0.3303, 0.5338], ["Ga", 0.6695, 0.6702, 0.534], ["Ga", 0.8337, 0.0016, 0.5352], ["Ga", 0.6665, 0.1654, 0.5353], ["Ga", 0.8357, 0.5017, 0.5355], ["Ga", 0.9999, 0.8336, 0.5355], ["Ga", 0.0012, 0.3329, 0.5357], ["N", 0.0, 0.5, 0.5216], ["N", 0.1667, 0.8333, 0.5216], ["N", 0.0, 0.0, 0.5216], ["N", 0.1667, 0.3333, 0.5216], ["N", 0.3333, 0.6667, 0.5216], ["N", 0.3333, 0.1667, 0.5216], ["N", 0.5, 0.5, 0.5216], ["N", 0.6667, 0.8333, 0.5216], ["N", 0.5, 0.0, 0.5216], ["N", 0.6667, 0.3333, 0.5216], ["N", 0.8333, 0.6667, 0.5216], ["N", 0.8333, 0.1667, 0.5216], ["Ga", 0.0, 0.5, 0.4805], ["Ga", 0.1667, 0.8333, 0.4805], ["Ga", 0.0, 0.0, 0.4805], ["Ga", 0.1667, 0.3333, 0.4805], ["Ga", 0.3333, 0.6667, 0.4805], ["Ga", 0.3333, 0.1667, 0.4805], ["Ga", 0.5, 0.5, 0.4805], ["Ga", 0.6667, 0.8333, 0.4805], ["Ga", 0.5, 0.0, 0.4805], ["Ga", 0.6667, 0.3333, 0.4805], ["Ga", 0.8333, 0.6667, 0.4805], ["Ga", 0.8333, 0.1667, 0.4805], ["N", 0.1667, 0.6667, 0.467], ["N", 0.3333, 1.0, 0.467], ["N", 0.1667, 0.1667, 0.467], ["N", 0.3333, 0.5, 0.467], ["N", 0.5, 0.8333, 0.467], ["N", 0.5, 0.3333, 0.467], ["N", 0.6667, 0.6667, 0.467], ["N", 0.8333, 1.0, 0.467], ["N", 0.6667, 0.1667, 0.467], ["N", 0.8333, 0.5, 0.467], ["N", 0.0, 0.8333, 0.467], ["N", 1.0, 0.3333, 0.467], ["Ga", 0.1667, 0.6667, 0.4259], ["Ga", 0.3333, 1.0, 0.4259], ["Ga", 0.1667, 0.1667, 0.4259], ["Ga", 0.3333, 0.5, 0.4259], ["Ga", 0.5, 0.8333, 0.4259], ["Ga", 0.5, 0.3333, 0.4259], ["Ga", 0.6667, 0.6667, 0.4259], ["Ga", 0.8333, 1.0, 0.4259], ["Ga", 0.6667, 0.1667, 0.4259], ["Ga", 0.8333, 0.5, 0.4259], ["Ga", 0.0, 0.8333, 0.4259], ["Ga", 1.0, 0.3333, 0.4259], ["N", 0.0, 0.5, 0.4124], ["N", 0.1667, 0.8333, 0.4124], ["N", 0.0, 0.0, 0.4124], ["N", 0.1667, 0.3333, 0.4124], ["N", 0.3333, 0.6667, 0.4124], ["N", 0.3333, 0.1667, 0.4124], ["N", 0.5, 0.5, 0.4124], ["N", 0.6667, 0.8333, 0.4124], ["N", 0.5, 0.0, 0.4124], ["N", 0.6667, 0.3333, 0.4124], ["N", 0.8333, 0.6667, 0.4124], ["N", 0.8333, 0.1667, 0.4124], ["Ga", 0.0, 0.5, 0.3713], ["Ga", 0.1667, 0.8333, 0.3713], ["Ga", 0.0, 0.0, 0.3713], ["Ga", 0.1667, 0.3333, 0.3713], ["Ga", 0.3333, 0.6667, 0.3713], ["Ga", 0.3333, 0.1667, 0.3713], ["Ga", 0.5, 0.5, 0.3713], ["Ga", 0.6667, 0.8333, 0.3713], ["Ga", 0.5, 0.0, 0.3713], ["Ga", 0.6667, 0.3333, 0.3713], ["Ga", 0.8333, 0.6667, 0.3713], ["Ga", 0.8333, 0.1667, 0.3713], ["N", 0.1667, 0.6667, 0.3579], ["N", 0.3333, 1.0, 0.3579], ["N", 0.1667, 0.1667, 0.3579], ["N", 0.3333, 0.5, 0.3579], ["N", 0.5, 0.8333, 0.3579], ["N", 0.5, 0.3333, 0.3579], ["N", 0.6667, 0.6667, 0.3579], ["N", 0.8333, 1.0, 0.3579], ["N", 0.6667, 0.1667, 0.3579], ["N", 0.8333, 0.5, 0.3579], ["N", 0.0, 0.8333, 0.3579], ["N", 1.0, 0.3333, 0.3579], ["H", 0.3333, 1.0, 0.3364], ["H", 0.1667, 0.1667, 0.3364], ["H", 0.3333, 0.5, 0.3364], ["H", 0.5, 0.8333, 0.3364], ["H", 0.6667, 0.6667, 0.3364], ["H", 0.6667, 0.1667, 0.3364], ["H", 0.8333, 0.5, 0.3364], ["H", 0.0, 0.8333, 0.3364], ["H", 1.0, 0.3333, 0.3364], ["Ga", 0.9995, 0.5003, 0.0076], ["Ga", 0.1631, 0.8333, 0.0009], ["Ga", 0.9979, 0.001, 0.9991], ["Ga", 0.1668, 0.333, 0.9986], ["Ga", 0.3336, 0.6633, 0.0032], ["Ga", 0.3271, 0.1648, 0.9997], ["Ga", 0.5008, 0.4986, 0.0021], ["Ga", 0.665, 0.833, 0.0014], ["Ga", 0.4985, 0.001, 0.0015], ["Ga", 0.6666, 0.332, 0.9979], ["Ga", 0.8294, 0.6665, 0.9991], ["Ga", 0.83, 0.1676, 0.9985], ["N", 0.1664, 0.6672, 0.0147], ["N", 0.3294, 0.9992, 0.0141], ["N", 0.1626, 0.1667, 0.0133], ["N", 0.3311, 0.4958, 0.0146], ["N", 0.4986, 0.8337, 0.0142], ["N", 0.4997, 0.33, 0.013], ["N", 0.6664, 0.667, 0.0146], ["N", 0.8326, 0.0027, 0.0132], ["N", 0.6664, 0.1676, 0.0135], ["N", 0.831, 0.4995, 0.0128], ["N", 0.9963, 0.833, 0.013], ["N", 0.9995, 0.3324, 0.0128], ["Ga", 0.168, 0.6685, 0.056], ["Ga", 0.3331, 0.0005, 0.0548], ["Ga", 0.1663, 0.1664, 0.0543], ["Ga", 0.3329, 0.4986, 0.0552], ["Ga", 0.5007, 0.8342, 0.0552], ["Ga", 0.4999, 0.3322, 0.0543], ["Ga", 0.6669, 0.667, 0.0551], ["Ga", 0.8338, 0.0006, 0.0543], ["Ga", 0.6672, 0.1672, 0.0544], ["Ga", 0.8306, 0.4998, 0.055], ["Ga", 0.9992, 0.8337, 0.0543], ["Ga", 0.0001, 0.3309, 0.055], ["N", 0.0, 0.5, 0.068], ["N", 0.1667, 0.8333, 0.068], ["N", 0.0, 0.0, 0.068], ["N", 0.1667, 0.3333, 0.068], ["N", 0.3333, 0.6667, 0.068], ["N", 0.3333, 0.1667, 0.068], ["N", 0.5, 0.5, 0.068], ["N", 0.6667, 0.8333, 0.068], ["N", 0.5, 0.0, 0.068], ["N", 0.6667, 0.3333, 0.068], ["N", 0.8333, 0.6667, 0.068], ["N", 0.8333, 0.1667, 0.068], ["Ga", 0.0, 0.5, 0.1092], ["Ga", 0.1667, 0.8333, 0.1092], ["Ga", 0.0, 0.0, 0.1092], ["Ga", 0.1667, 0.3333, 0.1092], ["Ga", 0.3333, 0.6667, 0.1092], ["Ga", 0.3333, 0.1667, 0.1092], ["Ga", 0.5, 0.5, 0.1092], ["Ga", 0.6667, 0.8333, 0.1092], ["Ga", 0.5, 0.0, 0.1092], ["Ga", 0.6667, 0.3333, 0.1092], ["Ga", 0.8333, 0.6667, 0.1092], ["Ga", 0.8333, 0.1667, 0.1092], ["N", 0.1667, 0.6667, 0.1226], ["N", 0.3333, 1.0, 0.1226], ["N", 0.1667, 0.1667, 0.1226], ["N", 0.3333, 0.5, 0.1226], ["N", 0.5, 0.8333, 0.1226], ["N", 0.5, 0.3333, 0.1226], ["N", 0.6667, 0.6667, 0.1226], ["N", 0.8333, 1.0, 0.1226], ["N", 0.6667, 0.1667, 0.1226], ["N", 0.8333, 0.5, 0.1226], ["N", 0.0, 0.8333, 0.1226], ["N", 1.0, 0.3333, 0.1226], ["Ga", 0.1667, 0.6667, 0.1637], ["Ga", 0.3333, 1.0, 0.1637], ["Ga", 0.1667, 0.1667, 0.1637], ["Ga", 0.3333, 0.5, 0.1637], ["Ga", 0.5, 0.8333, 0.1637], ["Ga", 0.5, 0.3333, 0.1637], ["Ga", 0.6667, 0.6667, 0.1637], ["Ga", 0.8333, 1.0, 0.1637], ["Ga", 0.6667, 0.1667, 0.1637], ["Ga", 0.8333, 0.5, 0.1637], ["Ga", 0.0, 0.8333, 0.1637], ["Ga", 1.0, 0.3333, 0.1637], ["N", 0.0, 0.5, 0.1772], ["N", 0.1667, 0.8333, 0.1772], ["N", 0.0, 0.0, 0.1772], ["N", 0.1667, 0.3333, 0.1772], ["N", 0.3333, 0.6667, 0.1772], ["N", 0.3333, 0.1667, 0.1772], ["N", 0.5, 0.5, 0.1772], ["N", 0.6667, 0.8333, 0.1772], ["N", 0.5, 0.0, 0.1772], ["N", 0.6667, 0.3333, 0.1772], ["N", 0.8333, 0.6667, 0.1772], ["N", 0.8333, 0.1667, 0.1772], ["Ga", 0.0, 0.5, 0.2183], ["Ga", 0.1667, 0.8333, 0.2183], ["Ga", 0.0, 0.0, 0.2183], ["Ga", 0.1667, 0.3333, 0.2183], ["Ga", 0.3333, 0.6667, 0.2183], ["Ga", 0.3333, 0.1667, 0.2183], ["Ga", 0.5, 0.5, 0.2183], ["Ga", 0.6667, 0.8333, 0.2183], ["Ga", 0.5, 0.0, 0.2183], ["Ga", 0.6667, 0.3333, 0.2183], ["Ga", 0.8333, 0.6667, 0.2183], ["Ga", 0.8333, 0.1667, 0.2183], ["N", 0.1667, 0.6667, 0.2318], ["N", 0.3333, 1.0, 0.2318], ["N", 0.1667, 0.1667, 0.2318], ["N", 0.3333, 0.5, 0.2318], ["N", 0.5, 0.8333, 0.2318], ["N", 0.5, 0.3333, 0.2318], ["N", 0.6667, 0.6667, 0.2318], ["N", 0.8333, 1.0, 0.2318], ["N", 0.6667, 0.1667, 0.2318], ["N", 0.8333, 0.5, 0.2318], ["N", 0.0, 0.8333, 0.2318], ["N", 1.0, 0.3333, 0.2318], ["H", 0.3333, 1.0, 0.2532], ["H", 0.1667, 0.1667, 0.2532], ["H", 0.3333, 0.5, 0.2532], ["H", 0.5, 0.8333, 0.2532], ["H", 0.6667, 0.6667, 0.2532], ["H", 0.6667, 0.1667, 0.2532], ["H", 0.8333, 0.5, 0.2532], ["H", 0.0, 0.8333, 0.2532], ["H", 1.0, 0.3333, 0.2532], ["O", 0.7292, 0.3328, 0.7836], ["Sc", 0.94, 0.1704, 0.7536], ["O", 0.7929, 0.963, 0.8442], ["Sc", 0.2807, 0.2048, 0.752], ["O", 0.5058, 0.5181, 0.9638], ["O", 0.1637, 0.9963, 0.7381], ["N", 0.6977, 0.5168, 0.7356], ["O", 0.6843, 0.8612, 0.6289], ["O", 0.3152, 0.1564, 0.9611], ["Sc", 0.5354, 0.5206, 0.7575], ["Sc", 0.5996, 0.0408, 0.7048], ["O", 0.3565, 0.1377, 0.8407], ["N", 0.5224, 0.146, 0.9043], ["O", 0.5383, 0.6934, 0.7418], ["O", 0.7618, 0.2488, 0.8394], ["O", 0.7034, 0.9772, 0.6806], ["Sc", 0.133, 0.6032, 0.7781], ["O", 0.7831, 0.6519, 0.6291], ["O", 0.0075, 0.0313, 0.6268], ["O", 0.3384, 0.1502, 0.6299], ["Sc", 0.3296, 0.9605, 0.8263], ["Ca", 0.6991, 0.7863, 0.7057], ["Sc", 0.3257, 0.8189, 0.9473], ["O", 0.8339, 0.1721, 0.9599], ["Sc", 0.8074, 0.4567, 0.8537], ["O", 0.9686, 0.1259, 0.9038], ["Sc", 0.6644, 0.6805, 0.94], ["Ca", 0.7738, 0.2661, 0.9214], ["Sc", 0.4846, 0.1691, 0.9447], ["Ca", 0.0247, 0.3109, 0.8724], ["Sc", 0.1791, 0.1783, 0.6496], ["O", 0.1713, 0.03, 0.6768], ["Sc", 0.8079, 0.5342, 0.7764], ["Sc", 0.8457, 0.0474, 0.6478], ["Ca", 0.8672, 0.5159, 0.6443], ["O", 0.1792, 0.8715, 0.7933], ["Ca", 0.1656, 0.6528, 0.8762], ["O", 0.7894, 0.1878, 0.7316], ["O", 0.6081, 0.8136, 0.8034], ["O", 0.9807, 0.6883, 0.7562], ["O", 0.1673, 0.822, 0.8515], ["O", 0.2534, 0.6761, 0.7432], ["Sc", 0.0451, 0.026, 0.7063], ["Sc", 0.4464, 0.2329, 0.8765], ["O", 0.1089, 0.2067, 0.7304], ["O", 0.6014, 0.39, 0.8571], ["O", 0.3834, 0.3508, 0.783], ["Sc", 0.6241, 0.1555, 0.7626], ["Ca", 0.1671, 0.1827, 0.9317], ["N", 0.2482, 0.3733, 0.6312], ["O", 0.2743, 0.613, 0.8062], ["O", 0.4703, 0.1725, 0.7419], ["O", 0.3445, 0.3143, 0.8984], ["O", 0.6657, 0.3161, 0.9594], ["Ca", 0.313, 0.9099, 0.7435], ["Ca", 0.8906, 0.3069, 0.6909], ["O", 0.4932, 0.6165, 0.9136], ["Ca", 0.9924, 0.8201, 0.9375], ["O", 0.1561, 0.8085, 0.9625], ["O", 0.3628, 0.6914, 0.6286], ["O", 0.0396, 0.4947, 0.6277], ["Ca", 0.2138, 0.377, 0.8042], ["Sc", 0.4185, 0.505, 0.8792], ["Sc", 0.7163, 0.7112, 0.8258], ["O", 0.5067, 0.6821, 0.6781], ["Sc", 0.8233, 0.0082, 0.9419], ["Sc", 0.9372, 0.0565, 0.8128], ["O", 0.6726, 0.8369, 0.9625], ["Sc", 0.5342, 0.2202, 0.6502], ["O", 0.1835, 0.3483, 0.9599], ["Ca", 0.5271, 0.5389, 0.6472], ["Ca", 0.2855, 0.9304, 0.656], ["O", 0.9023, 0.5127, 0.6897], ["Sc", 0.6525, 0.0476, 0.8257], ["Sc", 0.3507, 0.5141, 0.9441], ["O", 0.0036, 0.1439, 0.6765], ["O", 0.8354, 0.1928, 0.6293], ["Sc", 0.556, 0.3409, 0.7113], ["O", 0.9062, 0.808, 0.6964], ["N", 0.4736, 0.9088, 0.8482], ["O", 0.9243, 0.4452, 0.8859], ["O", 0.5468, 0.9567, 0.7457], ["O", 0.1138, 0.7948, 0.6285], ["O", 0.0876, 0.111, 0.7832], ["O", 0.0199, 0.2495, 0.8284], ["Sc", 0.501, 0.9602, 0.8905], ["O", 0.6631, 0.5649, 0.7949], ["O", 0.3264, 0.6566, 0.9643], ["Sc", 0.5221, 0.8466, 0.6533], ["O", 0.5328, 0.6302, 0.8475], ["O", 0.2019, 0.5226, 0.6898], ["O", 0.5143, 0.0713, 0.7996], ["O", 0.9126, 0.8505, 0.8066], ["O", 0.7976, 0.0993, 0.7898], ["O", 0.3996, 0.3785, 0.7286], ["Sc", 0.8995, 0.3322, 0.8047], ["Sc", 0.6518, 0.874, 0.7639], ["N", 0.0515, 0.3868, 0.7711], ["O", 0.8157, 0.6615, 0.9607], ["Sc", 0.3704, 0.6997, 0.7072], ["O", 0.5069, 0.3633, 0.6722], ["O", 0.9927, 0.0032, 0.9598], ["N", 0.4105, 0.8796, 0.6899], ["O", 0.6317, 0.2193, 0.6872], ["O", 0.8381, 0.6624, 0.8501], ["O", 0.2435, 0.5017, 0.8714], ["Sc", 0.0127, 0.7468, 0.8255], ["Ca", 0.5257, 0.3014, 0.8114], ["O", 0.4968, 0.0092, 0.6319], ["Sc", 0.8146, 0.9564, 0.8848], ["Sc", 0.4419, 0.7255, 0.8285], ["Sc", 0.2062, 0.5193, 0.6478], ["O", 0.479, 0.998, 0.9626], ["O", 0.8159, 0.8285, 0.9145], ["Sc", 0.036, 0.9039, 0.7709], ["Sc", 0.8917, 0.6371, 0.7166], ["Ca", 0.9628, 0.8355, 0.6497], ["O", 0.6704, 0.3507, 0.6257], ["Ca", 0.2115, 0.4364, 0.7312], ["N", 0.9526, 0.5416, 0.8132], ["O", 0.6891, 0.0019, 0.9068], ["O", 0.3204, 0.8064, 0.9074], ["O", 0.8438, 0.9421, 0.7453]]}, "structure_after_r2scan": {"lattice_angstrom": [[9.567, 5.524, 0.0], [-9.567, 5.524, 0.0], [0.0, 0.0, 47.584]], "sites_fractional": [["Ga", 0.015, 0.4988, 0.5895], ["Ga", 0.1582, 0.8247, 0.5906], ["Ga", 0.0027, 0.0042, 0.5878], ["Ga", 0.1788, 0.3348, 0.5933], ["Ga", 0.3398, 0.6735, 0.5898], ["Ga", 0.3324, 0.1593, 0.5908], ["Ga", 0.496, 0.4977, 0.5807], ["Ga", 0.6715, 0.8383, 0.5898], ["Ga", 0.5004, 0.9995, 0.5921], ["Ga", 0.6705, 0.3346, 0.5881], ["Ga", 0.8274, 0.6624, 0.5913], ["Ga", 0.8374, 0.174, 0.5911], ["N", 0.1726, 0.6684, 0.5756], ["N", 0.331, 0.993, 0.577], ["N", 0.1732, 0.1685, 0.5761], ["N", 0.333, 0.5044, 0.575], ["N", 0.5055, 0.8382, 0.5765], ["N", 0.4989, 0.3303, 0.5758], ["N", 0.6654, 0.6672, 0.5758], ["N", 0.8355, 0.005, 0.5761], ["N", 0.6664, 0.1656, 0.5766], ["N", 0.8422, 0.5019, 0.5772], ["N", 0.9937, 0.8306, 0.5765], ["N", 0.0088, 0.3305, 0.5764], ["Ga", 0.1674, 0.6672, 0.5352], ["Ga", 0.333, 0.9983, 0.536], ["Ga", 0.168, 0.1679, 0.5355], ["Ga", 0.3299, 0.5003, 0.5342], ["Ga", 0.5006, 0.8346, 0.5356], ["Ga", 0.4992, 0.3302, 0.5342], ["Ga", 0.6691, 0.6694, 0.5344], ["Ga", 0.8338, 0.0016, 0.5354], ["Ga", 0.6665, 0.165, 0.5356], ["Ga", 0.8358, 0.5011, 0.5358], ["Ga", 0.9996, 0.833, 0.5355], ["Ga", 0.0012, 0.3322, 0.5358], ["N", 0.0, 0.5, 0.5216], ["N", 0.1667, 0.8333, 0.5216], ["N", 0.0, 0.0, 0.5216], ["N", 0.1667, 0.3333, 0.5216], ["N", 0.3333, 0.6667, 0.5216], ["N", 0.3333, 0.1667, 0.5216], ["N", 0.5, 0.5, 0.5216], ["N", 0.6667, 0.8333, 0.5216], ["N", 0.5, 0.0, 0.5216], ["N", 0.6667, 0.3333, 0.5216], ["N", 0.8333, 0.6667, 0.5216], ["N", 0.8333, 0.1667, 0.5216], ["Ga", 0.0, 0.5, 0.4805], ["Ga", 0.1667, 0.8333, 0.4805], ["Ga", 0.0, 0.0, 0.4805], ["Ga", 0.1667, 0.3333, 0.4805], ["Ga", 0.3333, 0.6667, 0.4805], ["Ga", 0.3333, 0.1667, 0.4805], ["Ga", 0.5, 0.5, 0.4805], ["Ga", 0.6667, 0.8333, 0.4805], ["Ga", 0.5, 0.0, 0.4805], ["Ga", 0.6667, 0.3333, 0.4805], ["Ga", 0.8333, 0.6667, 0.4805], ["Ga", 0.8333, 0.1667, 0.4805], ["N", 0.1667, 0.6667, 0.467], ["N", 0.3333, 1.0, 0.467], ["N", 0.1667, 0.1667, 0.467], ["N", 0.3333, 0.5, 0.467], ["N", 0.5, 0.8333, 0.467], ["N", 0.5, 0.3333, 0.467], ["N", 0.6667, 0.6667, 0.467], ["N", 0.8333, 1.0, 0.467], ["N", 0.6667, 0.1667, 0.467], ["N", 0.8333, 0.5, 0.467], ["N", 0.0, 0.8333, 0.467], ["N", 1.0, 0.3333, 0.467], ["Ga", 0.1667, 0.6667, 0.4259], ["Ga", 0.3333, 1.0, 0.4259], ["Ga", 0.1667, 0.1667, 0.4259], ["Ga", 0.3333, 0.5, 0.4259], ["Ga", 0.5, 0.8333, 0.4259], ["Ga", 0.5, 0.3333, 0.4259], ["Ga", 0.6667, 0.6667, 0.4259], ["Ga", 0.8333, 1.0, 0.4259], ["Ga", 0.6667, 0.1667, 0.4259], ["Ga", 0.8333, 0.5, 0.4259], ["Ga", 0.0, 0.8333, 0.4259], ["Ga", 1.0, 0.3333, 0.4259], ["N", 0.0, 0.5, 0.4124], ["N", 0.1667, 0.8333, 0.4124], ["N", 0.0, 0.0, 0.4124], ["N", 0.1667, 0.3333, 0.4124], ["N", 0.3333, 0.6667, 0.4124], ["N", 0.3333, 0.1667, 0.4124], ["N", 0.5, 0.5, 0.4124], ["N", 0.6667, 0.8333, 0.4124], ["N", 0.5, 0.0, 0.4124], ["N", 0.6667, 0.3333, 0.4124], ["N", 0.8333, 0.6667, 0.4124], ["N", 0.8333, 0.1667, 0.4124], ["Ga", 0.0, 0.5, 0.3713], ["Ga", 0.1667, 0.8333, 0.3713], ["Ga", 0.0, 0.0, 0.3713], ["Ga", 0.1667, 0.3333, 0.3713], ["Ga", 0.3333, 0.6667, 0.3713], ["Ga", 0.3333, 0.1667, 0.3713], ["Ga", 0.5, 0.5, 0.3713], ["Ga", 0.6667, 0.8333, 0.3713], ["Ga", 0.5, 0.0, 0.3713], ["Ga", 0.6667, 0.3333, 0.3713], ["Ga", 0.8333, 0.6667, 0.3713], ["Ga", 0.8333, 0.1667, 0.3713], ["N", 0.1667, 0.6667, 0.3579], ["N", 0.3333, 1.0, 0.3579], ["N", 0.1667, 0.1667, 0.3579], ["N", 0.3333, 0.5, 0.3579], ["N", 0.5, 0.8333, 0.3579], ["N", 0.5, 0.3333, 0.3579], ["N", 0.6667, 0.6667, 0.3579], ["N", 0.8333, 1.0, 0.3579], ["N", 0.6667, 0.1667, 0.3579], ["N", 0.8333, 0.5, 0.3579], ["N", 0.0, 0.8333, 0.3579], ["N", 1.0, 0.3333, 0.3579], ["H", 0.3333, 1.0, 0.3364], ["H", 0.1667, 0.1667, 0.3364], ["H", 0.3333, 0.5, 0.3364], ["H", 0.5, 0.8333, 0.3364], ["H", 0.6667, 0.6667, 0.3364], ["H", 0.6667, 0.1667, 0.3364], ["H", 0.8333, 0.5, 0.3364], ["H", 0.0, 0.8333, 0.3364], ["H", 1.0, 0.3333, 0.3364], ["Ga", 0.9994, 0.5004, 0.007], ["Ga", 0.1632, 0.8335, 0.0007], ["Ga", 0.9987, 0.0016, 0.9989], ["Ga", 0.1684, 0.3356, 0.9977], ["Ga", 0.3335, 0.6639, 0.0027], ["Ga", 0.327, 0.1642, 0.9993], ["Ga", 0.4963, 0.4983, 0.0003], ["Ga", 0.6647, 0.8328, 0.0007], ["Ga", 0.4992, 0.0038, 0.0011], ["Ga", 0.6657, 0.332, 0.9969], ["Ga", 0.8284, 0.6652, 0.9996], ["Ga", 0.8303, 0.1666, 0.9979], ["N", 0.1661, 0.6673, 0.0146], ["N", 0.3293, 0.9993, 0.0142], ["N", 0.1634, 0.1684, 0.013], ["N", 0.3302, 0.4972, 0.0145], ["N", 0.4988, 0.8353, 0.0138], ["N", 0.4994, 0.3314, 0.0123], ["N", 0.6637, 0.6654, 0.0141], ["N", 0.8326, 0.002, 0.0131], ["N", 0.6677, 0.1692, 0.0131], ["N", 0.8302, 0.498, 0.0129], ["N", 0.9964, 0.833, 0.0131], ["N", 0.9995, 0.3323, 0.0125], ["Ga", 0.168, 0.6684, 0.0557], ["Ga", 0.333, 0.0006, 0.0546], ["Ga", 0.1664, 0.1669, 0.0539], ["Ga", 0.3329, 0.4987, 0.0549], ["Ga", 0.5008, 0.8344, 0.0547], ["Ga", 0.5, 0.3328, 0.0536], ["Ga", 0.666, 0.6665, 0.0546], ["Ga", 0.8336, 0.0004, 0.054], ["Ga", 0.6673, 0.1675, 0.054], ["Ga", 0.8304, 0.4994, 0.0548], ["Ga", 0.9993, 0.8338, 0.0541], ["Ga", 0.0003, 0.3308, 0.0545], ["N", 0.0, 0.5, 0.068], ["N", 0.1667, 0.8333, 0.068], ["N", 0.0, 0.0, 0.068], ["N", 0.1667, 0.3333, 0.068], ["N", 0.3333, 0.6667, 0.068], ["N", 0.3333, 0.1667, 0.068], ["N", 0.5, 0.5, 0.068], ["N", 0.6667, 0.8333, 0.068], ["N", 0.5, 0.0, 0.068], ["N", 0.6667, 0.3333, 0.068], ["N", 0.8333, 0.6667, 0.068], ["N", 0.8333, 0.1667, 0.068], ["Ga", 0.0, 0.5, 0.1092], ["Ga", 0.1667, 0.8333, 0.1092], ["Ga", 0.0, 0.0, 0.1092], ["Ga", 0.1667, 0.3333, 0.1092], ["Ga", 0.3333, 0.6667, 0.1092], ["Ga", 0.3333, 0.1667, 0.1092], ["Ga", 0.5, 0.5, 0.1092], ["Ga", 0.6667, 0.8333, 0.1092], ["Ga", 0.5, 0.0, 0.1092], ["Ga", 0.6667, 0.3333, 0.1092], ["Ga", 0.8333, 0.6667, 0.1092], ["Ga", 0.8333, 0.1667, 0.1092], ["N", 0.1667, 0.6667, 0.1226], ["N", 0.3333, 1.0, 0.1226], ["N", 0.1667, 0.1667, 0.1226], ["N", 0.3333, 0.5, 0.1226], ["N", 0.5, 0.8333, 0.1226], ["N", 0.5, 0.3333, 0.1226], ["N", 0.6667, 0.6667, 0.1226], ["N", 0.8333, 1.0, 0.1226], ["N", 0.6667, 0.1667, 0.1226], ["N", 0.8333, 0.5, 0.1226], ["N", 0.0, 0.8333, 0.1226], ["N", 1.0, 0.3333, 0.1226], ["Ga", 0.1667, 0.6667, 0.1637], ["Ga", 0.3333, 1.0, 0.1637], ["Ga", 0.1667, 0.1667, 0.1637], ["Ga", 0.3333, 0.5, 0.1637], ["Ga", 0.5, 0.8333, 0.1637], ["Ga", 0.5, 0.3333, 0.1637], ["Ga", 0.6667, 0.6667, 0.1637], ["Ga", 0.8333, 1.0, 0.1637], ["Ga", 0.6667, 0.1667, 0.1637], ["Ga", 0.8333, 0.5, 0.1637], ["Ga", 0.0, 0.8333, 0.1637], ["Ga", 1.0, 0.3333, 0.1637], ["N", 0.0, 0.5, 0.1772], ["N", 0.1667, 0.8333, 0.1772], ["N", 0.0, 0.0, 0.1772], ["N", 0.1667, 0.3333, 0.1772], ["N", 0.3333, 0.6667, 0.1772], ["N", 0.3333, 0.1667, 0.1772], ["N", 0.5, 0.5, 0.1772], ["N", 0.6667, 0.8333, 0.1772], ["N", 0.5, 0.0, 0.1772], ["N", 0.6667, 0.3333, 0.1772], ["N", 0.8333, 0.6667, 0.1772], ["N", 0.8333, 0.1667, 0.1772], ["Ga", 0.0, 0.5, 0.2183], ["Ga", 0.1667, 0.8333, 0.2183], ["Ga", 0.0, 0.0, 0.2183], ["Ga", 0.1667, 0.3333, 0.2183], ["Ga", 0.3333, 0.6667, 0.2183], ["Ga", 0.3333, 0.1667, 0.2183], ["Ga", 0.5, 0.5, 0.2183], ["Ga", 0.6667, 0.8333, 0.2183], ["Ga", 0.5, 0.0, 0.2183], ["Ga", 0.6667, 0.3333, 0.2183], ["Ga", 0.8333, 0.6667, 0.2183], ["Ga", 0.8333, 0.1667, 0.2183], ["N", 0.1667, 0.6667, 0.2318], ["N", 0.3333, 1.0, 0.2318], ["N", 0.1667, 0.1667, 0.2318], ["N", 0.3333, 0.5, 0.2318], ["N", 0.5, 0.8333, 0.2318], ["N", 0.5, 0.3333, 0.2318], ["N", 0.6667, 0.6667, 0.2318], ["N", 0.8333, 1.0, 0.2318], ["N", 0.6667, 0.1667, 0.2318], ["N", 0.8333, 0.5, 0.2318], ["N", 0.0, 0.8333, 0.2318], ["N", 1.0, 0.3333, 0.2318], ["H", 0.3333, 1.0, 0.2532], ["H", 0.1667, 0.1667, 0.2532], ["H", 0.3333, 0.5, 0.2532], ["H", 0.5, 0.8333, 0.2532], ["H", 0.6667, 0.6667, 0.2532], ["H", 0.6667, 0.1667, 0.2532], ["H", 0.8333, 0.5, 0.2532], ["H", 0.0, 0.8333, 0.2532], ["H", 1.0, 0.3333, 0.2532], ["O", 0.7312, 0.2949, 0.7846], ["Sc", 0.9412, 0.1387, 0.754], ["O", 0.7928, 0.9283, 0.8439], ["Sc", 0.2691, 0.1693, 0.7529], ["O", 0.4865, 0.5159, 0.9625], ["O", 0.1672, 0.9646, 0.7387], ["N", 0.6966, 0.4748, 0.7359], ["O", 0.6884, 0.8561, 0.6283], ["O", 0.3118, 0.1515, 0.9611], ["Sc", 0.5367, 0.4843, 0.7573], ["Sc", 0.5881, 0.0185, 0.7058], ["O", 0.3569, 0.0985, 0.8401], ["N", 0.5242, 0.1191, 0.9042], ["O", 0.5472, 0.6601, 0.7407], ["O", 0.7743, 0.2162, 0.8406], ["O", 0.7019, 0.9672, 0.6803], ["Sc", 0.1372, 0.5686, 0.7798], ["O", 0.7838, 0.6393, 0.6291], ["O", 0.0093, 0.0235, 0.6266], ["O", 0.3345, 0.1355, 0.6293], ["Sc", 0.3329, 0.9214, 0.8268], ["Ca", 0.7066, 0.779, 0.7047], ["Sc", 0.3304, 0.828, 0.9475], ["O", 0.8346, 0.1645, 0.9594], ["Sc", 0.8097, 0.4248, 0.8532], ["O", 0.9748, 0.1005, 0.9034], ["Sc", 0.6589, 0.6674, 0.9412], ["Ca", 0.7687, 0.2511, 0.9217], ["Sc", 0.4813, 0.1759, 0.9422], ["Ca", 0.0146, 0.2793, 0.8738], ["Sc", 0.1807, 0.1639, 0.6507], ["O", 0.1683, 0.0049, 0.6761], ["Sc", 0.8089, 0.4965, 0.7761], ["Sc", 0.8457, 0.0362, 0.6476], ["Ca", 0.8678, 0.4997, 0.6445], ["O", 0.1801, 0.8312, 0.7934], ["Ca", 0.1621, 0.6193, 0.8812], ["O", 0.7908, 0.1584, 0.7323], ["O", 0.6105, 0.7718, 0.8033], ["O", 0.9767, 0.6584, 0.7556], ["O", 0.1707, 0.7779, 0.8518], ["O", 0.2593, 0.6434, 0.7449], ["Sc", 0.0458, 0.9949, 0.7069], ["Sc", 0.4512, 0.2003, 0.875], ["O", 0.1104, 0.1762, 0.7307], ["O", 0.6049, 0.3535, 0.8548], ["O", 0.3855, 0.3131, 0.7833], ["Sc", 0.6336, 0.1181, 0.7632], ["Ca", 0.1727, 0.1878, 0.9315], ["N", 0.2487, 0.3599, 0.6309], ["O", 0.271, 0.5717, 0.8093], ["O", 0.4871, 0.1265, 0.7385], ["O", 0.3691, 0.2858, 0.9005], ["O", 0.6629, 0.3157, 0.9583], ["Ca", 0.3177, 0.8776, 0.7466], ["Ca", 0.8747, 0.2719, 0.6907], ["O", 0.5061, 0.607, 0.9122], ["Ca", 0.9897, 0.8145, 0.9383], ["O", 0.1568, 0.809, 0.9623], ["O", 0.3605, 0.682, 0.6286], ["O", 0.0454, 0.4894, 0.6273], ["Ca", 0.2185, 0.3407, 0.8042], ["Sc", 0.4186, 0.4724, 0.8827], ["Sc", 0.7122, 0.6687, 0.8258], ["O", 0.516, 0.6687, 0.6773], ["Sc", 0.8261, 0.0, 0.9411], ["Sc", 0.9423, 0.0235, 0.8136], ["O", 0.6729, 0.8333, 0.9622], ["Sc", 0.5303, 0.198, 0.6495], ["O", 0.184, 0.3556, 0.9593], ["Ca", 0.5275, 0.5098, 0.6493], ["Ca", 0.2815, 0.905, 0.6564], ["O", 0.9065, 0.487, 0.6894], ["Sc", 0.6589, 0.0154, 0.8265], ["Sc", 0.3339, 0.5232, 0.939], ["O", 0.0008, 0.1158, 0.6774], ["O", 0.8384, 0.1866, 0.6298], ["Sc", 0.5515, 0.3019, 0.7116], ["O", 0.9035, 0.7785, 0.6959], ["N", 0.4811, 0.8776, 0.849], ["O", 0.9239, 0.4203, 0.8865], ["O", 0.5527, 0.916, 0.7453], ["O", 0.1107, 0.784, 0.6276], ["O", 0.09, 0.0782, 0.7833], ["O", 0.0308, 0.2172, 0.8302], ["Sc", 0.5062, 0.9339, 0.8911], ["O", 0.6647, 0.5274, 0.7947], ["O", 0.3253, 0.6627, 0.964], ["Sc", 0.5237, 0.831, 0.6537], ["O", 0.5134, 0.5791, 0.8472], ["O", 0.2191, 0.505, 0.6899], ["O", 0.5151, 0.0298, 0.7995], ["O", 0.9121, 0.8143, 0.8066], ["O", 0.8023, 0.0653, 0.7902], ["O", 0.398, 0.3405, 0.7294], ["Sc", 0.9047, 0.2997, 0.8053], ["Sc", 0.6576, 0.8363, 0.7639], ["N", 0.0549, 0.3531, 0.7718], ["O", 0.814, 0.6535, 0.9616], ["Sc", 0.3804, 0.6776, 0.7083], ["O", 0.4907, 0.3272, 0.6733], ["O", 0.9953, 0.0009, 0.9599], ["N", 0.408, 0.8535, 0.6899], ["O", 0.6336, 0.1972, 0.6856], ["O", 0.8387, 0.6275, 0.8499], ["O", 0.234, 0.4557, 0.8935], ["Sc", 0.0152, 0.7117, 0.8258], ["Ca", 0.5266, 0.2624, 0.8104], ["O", 0.4946, 0.9962, 0.6316], ["Sc", 0.8177, 0.933, 0.8848], ["Sc", 0.4468, 0.6945, 0.8282], ["Sc", 0.2093, 0.5072, 0.6481], ["O", 0.4804, 0.0086, 0.9626], ["O", 0.8133, 0.8104, 0.9151], ["Sc", 0.0351, 0.8644, 0.771], ["Sc", 0.887, 0.6061, 0.7164], ["Ca", 0.9619, 0.825, 0.6494], ["O", 0.6618, 0.3436, 0.6261], ["Ca", 0.2126, 0.4062, 0.7305], ["N", 0.955, 0.508, 0.8125], ["O", 0.6985, 0.9889, 0.9061], ["O", 0.3278, 0.7798, 0.9088], ["O", 0.8505, 0.913, 0.7446]]}, "definitions": "The barrier for holes is the channel's valence edge less the insulator's, and that for electrons is the insulator's conduction edge less the channel's. By our own rule, the glass's valence edge passes over one filled level for every 20 anions, which in oxides usually puts it 0.2 to 0.7 eV under the highest, and with nitrogen can put it further. Its conduction edge passes over up to as many empty levels that are spread over fewer than ten atoms.", "run_times": ["r²SCAN and HSE06 on the channel's crystal (4 atoms): 11 s on 16 vCPUs (Intel Xeon).", "melt, quench and vibrations of the glass with PET-MAD, 6 runs (105 atoms): 922 to 1,402 s each on 4 vCPUs (AMD EPYC, Intel Xeon).", "r²SCAN relaxation of the glass in the DFT code, 6 runs (105 atoms): 171 to 815 s each on 16 vCPUs (AMD EPYC, Intel Xeon).", "levels of the glass in the DFT code, once with HSE06 and twice with dielectric-dependent PBE0, 6 runs (105 atoms): 298 to 610 s each on 16 vCPUs (AMD EPYC, Intel Xeon).", "melt and quench of the insulator on the channel with PET-MAD, 10 runs (291 atoms): 600 to 1,014 s each on 16 vCPUs (AMD EPYC, Intel Xeon).", "r²SCAN relaxation of the stack in the DFT code, 10 runs (381 atoms): 415 to 876 s each on 16 vCPUs (AMD EPYC, Intel Xeon)."]}